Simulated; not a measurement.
{"formula": "NaLi2Tl3Br6", "space_group": "C2/m", "property": "refractive index and optical absorption", "method": {"name": "r²SCAN+rVV10 by independent particles, moved to HSE06's gap, without excitons, local fields, phonons or spin–orbit coupling", "program": "dft", "known_error": "In our tests on 54 crystals with direct gaps over 1.2 eV, it missed the refractive index measured below the gap by 3% on average, while Abbe numbers were about a quarter too high, and absorption near the edge was often only half the measured."}, "notes": ["If p, d or f levels of Tl form a band edge, spin–orbit coupling mixes them, which can brighten a weak or forbidden transition, though not one that parity forbids, and can shrink the spread between polarisations.", "The onsets share the error of HSE06's gap. In our tests on ten halides of Tl or Pb, HSE06 without spin–orbit coupling missed the measured gap by 0.3 eV on average, either way.", "In our tests on five halides of Tl or Pb, HSE06's gap with the coupling was 0.4 to 1.0 eV narrower than the measured one.", "Coordinates of k are in the reciprocal axes of the conventional cell.", "The remaining notes are on the crystal's structure and ground state.", "Without spin–orbit coupling, the gap in r²SCAN+rVV10 of a halide of Tl or Pb is typically about 10% too narrow.", "With spin–orbit coupling a gap in r²SCAN+rVV10 is usually too narrow, so it needn't be nearer the real one than the gap without."], "caution": "Some of these results are doubtful; see the notes after them.", "values": {"refractive_index_at_long_wavelengths": 2.06, "electronic_permittivity": 4.23, "refractive_index_at_589_nm": 2.14, "refractive_index_at_589_nm_by_polarisation": {"at 52° from a": 2.09, "along b": 2.1, "at 34° from c": 2.22}, "birefringence_at_long_wavelengths": 0.106, "birefringence_at_589_nm": 0.126, "abbe_number": 18, "onset_of_direct_absorption_at_1_per_μm_eV": 4.02, "onset_above_band_gap_eV": 1.01, "onset_of_direct_absorption_at_10_per_μm_eV": 4.27, "direct_absorption_at_589_nm_per_μm": 0, "efficiency_of_an_ideal_solar_cell_0.5_μm_thick_by_direct_absorption_percent": 0.2}, "structure": {"cell": {"a": 19.179, "b": 4.194, "c": 8.894, "beta": 108.76}, "sites": [["Na", "2a", 0, 0, 0], ["Li", "4i", 0.3287, 0, 0.6624], ["Tl", "2c", 0, 0, 0.5], ["Tl", "4i", 0.3379, 0, 0.1775], ["Br", "4i", 0.1645, 0, 0.1088], ["Br", "4i", 0.179, 0, 0.5518], ["Br", "4i", 0.4794, 0, 0.7623]], "relaxed_in": "r²SCAN+rVV10", "starting_structure": "a calculated one from the Alexandria database"}, "ground_state": {"method": "r²SCAN+rVV10", "program": "dft", "energy_above_hull_meV_per_atom": 44, "magnetic_order": "none"}, "notes_on_the_results": {"notes": ["Every transition is moved up by 0.47 eV, which makes the least direct gap 3.37 eV, as in HSE06. The band gap in HSE06 is 3.02 eV, and without phonons nothing is absorbed between the two.", "The transition across r²SCAN+rVV10's least direct gap, at a point near k = (1.17, 0, −0.25), is forbidden or nearly so: its Kane energy 2|p|²/m is under 0.01 eV. The first transition at that point whose mean Kane energy is 1 eV or more lies 1.21 eV higher.", "Direct absorption that is under 1 per μm, but can still matter in a thick piece, begins at the least direct gap of 3.37 eV.", "Some polarisation reaches 1 per μm at 3.99 eV, and at 4.11 eV all of them do, a spread of 0.12 eV. The first polarisation lies at 5° from a and the last at 50° from c, 64° apart.", "Up to 10 eV, the mean ε₂, smoothed by 0.1 eV, has 5 peaks, of which the lowest in energy and the most prominent are 5.2 at 5.3 eV, 6.4 at 6.1 eV, 7.4 at 7.1 eV and 4.2 at 9.1 eV.", "Sunlight (AM1.5G) offers 1.8 mA/cm² above the band gap of 3.02 eV, of which a film 500 nm thick on a mirror, with no reflection at its front, absorbs 0.1 by direct transitions. With only the radiative loss of a perfect absorber with that gap, a film's efficiency would be 0.2%. With so indirect a gap a real film also absorbs with a phonon's help, as silicon does, and could be far more efficient.", "Spin–orbit coupling, which is left out, narrows the least direct gap by 0.19 eV, and may move the onsets by as much."]}, "run_times": {"this_property": ["HSE06 single point with band energies (12 atoms, 36 k-points, bands at 4 k-points): 24 s on 16 vCPUs (Intel Xeon).", "r²SCAN+rVV10 single point with independent-particle optics (12 atoms, 60 k-points, 30-point k-mesh for the optics, 109 bands, k·p interpolation between the k-points): 1.7 min on 4 vCPUs (Intel Xeon).", "r²SCAN+rVV10 single point with independent-particle optics (12 atoms, 60 k-points, 1 k-point for the optics, 26 empty bands): 47 s on 4 vCPUs (Intel Xeon).", "Together these used 16 vCPU-minutes."]}}